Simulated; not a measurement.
{"title": "SnH₃* + H* → SnH₂* + H₂(g), at neighbouring atoms of two dimers in one row (Ge–SnH₃ and Ge–H) on otherwise H-covered Ge(001)-2×1", "sort": "elimination from an adsorbed fragment", "process": "epitaxy on Ge from the vapour, or its doping, pretreatment or contamination", "equation": "SnH₃* + H* → SnH₂* + H₂(g)", "surface": "H-covered Ge(001)-2×1: rows of dimers, eight to a cell. Each dangling bond bears H, except at the reacting site. The site is neighbouring atoms of two dimers in one row (Ge and Ge), of which the first bears SnH₃ and the second H. In the equation, * marks a group on the surface.", "series": [{"series": "elimination from an adsorbed fragment, as the reaction changes (crystal: Ge; face: (001)-2×1; cover of the other sites: H; site: neighbouring atoms of two dimers in one row)", "what_changes": "the reaction", "here": "SnH₃* + H* → SnH₂* + H₂(g), at neighbouring atoms of two dimers in one row (Ge–SnH₃ and Ge–H)"}, {"series": "elimination from an adsorbed fragment, as the crystal changes (reaction: SnH₃* + H* → SnH₂* + H₂(g); face: (001)-2×1; cover of the other sites: H; site: neighbouring atoms of two dimers in one row)", "what_changes": "the crystal", "here": "Ge, at neighbouring atoms of two dimers in one row (Ge–SnH₃ and Ge–H)"}, {"series": "elimination from an adsorbed fragment, as the site changes (reaction: SnH₃* + H* → SnH₂* + H₂(g); crystal: Ge; face: (001)-2×1; cover of the other sites: H)", "what_changes": "the site", "here": "at neighbouring atoms of two dimers in one row (Ge–SnH₃ and Ge–H)"}], "method": {"slab": "The slab has 7 atomic layers, and was built at the bulk's r²SCAN+rVV10 lattice constants. Its lowest two layers are held, as is the underside's ending of H. The top's reconstruction and cover were chosen, and weren't tested against others. For this record DFT relaxed all but the 64 held atoms of the slab's 163 (SnGe₁₁₂H₅₀), in a periodic cell of 16.00 by 16.00 Å at 90° (2.56 nm²) that is 27.5 Å high.", "dft": "Plane-wave PAW DFT in our DFT code, with a cutoff of 510 eV (around which the plane waves fade out), the single k-point (0.25, 0.25), Gaussian smearing of 0.02 eV and a dipole correction. Each gas is one molecule in a box, at the same cutoff. Structures were converged on r²SCAN+rVV10's own forces, to 0.03 eV/Å unless a doubt says otherwise, by our optimiser, in which a learned potential only chooses the next point. Each energy is then a single point with a search for lower electronic states, magnetic ones included. The values in HSE06-D3(BJ), rev-vdW-DF2 and RPBE are such single points on r²SCAN+rVV10's structures, and not those methods' own minima or saddles. RPBE has no dispersion term, so can put a state that dispersion binds, as it does a large adsorbed molecule, far too high.", "search": "Paths were searched with the potential PET-MAD (PET-MAD-S 1.6, learned from r²SCAN without spin), with D3(BJ) added. From 6 choices of reacting atoms it relaxed 95 poses with the bonds half made, tried to climb from 7 of them to saddles, and drove the bonds from 10 other starts, and found 10 paths, repeats included. The choices were of these sorts: the group's H leaves with the other site's H; the group's H leaves with the other site's H, and its Sn atom bonds to that site. 4 of the lowest paths were then tried in DFT. The record gives one that runs downhill from the gas if there is one, and otherwise the lowest, preferring those without side reactions. Each saddle has a negative curvature in DFT, and was followed down on both sides. A lower path, or another reaction altogether, may exist.", "clusters": "A value “on a cluster” is the slab's in HSE06-D3(BJ), plus the named method's less HSE06-D3(BJ)'s on H14Ge5Sn, which is cut from each structure around the reacting atoms, with H on its 9 cut bonds. A gas is its own cluster. Those runs are our DFT code's, all-electron and scalar-relativistic, with the functionals in x2c-TZVPPall with added diffuse functions, and with no counterpoise correction. CCSD(T) is on restricted Hartree–Fock orbitals, with a frozen core and frozen natural orbitals, in x2c-TZVPPall, and MP2 adds the step to x2c-QZVPPall with diffuse functions, without extrapolating. Whatever the cluster leaves out, such as most of a molecule's binding by dispersion, stays the hybrid's. As a test of the cut, the change from r²SCAN+rVV10 to HSE06-D3(BJ) in the reaction energy differs by 0.02 eV between cluster and slab, or 4% of that value.", "zero_point_terms": "They are harmonic, from the vibrations of 11 atoms at and around the reacting bonds, with all the others held. Each is for r²SCAN+rVV10's own states, and needn't suit a method whose value is between others."}, "known_errors": ["This sort of step hasn't been checked against measurements. Where 17 of our saddles' energies from the gas were set against experiments, mostly for small molecules on silicon and metals, r²SCAN+rVV10 was off by 0.38 eV on average (70% of their mean size), and too low in 16. On the same structures the error was 0.30 eV (55%) in rev-vdW-DF2, 0.28 eV (51%) in RPBE.", "In 94 random steps of this kind, a second search with two to four times the tries found a path more than 0.1 eV lower, or one with no barrier, in 6, where barriers averaged 1.0 eV. Six slower ones hadn't ended, and neither search can find a mechanism that wasn't among its routes.", "On our structures, mostly of non-metals, VASP's single points repeated 133 of r²SCAN+rVV10's barriers to 0.008 eV on average (1% of their mean size), and 159 reaction energies to 0.012 eV (1%). A finer k-mesh moved such values by under 0.01 eV on average (under 1%), and by 0.17 eV at most.", "Energies are electronic ones, extrapolated to no smearing, with no zero-point, thermal or entropy terms and no spin–orbit coupling. They hold for this slab and coverage, and the slab's size wasn't varied for this case."], "reacting_bonds": {"site_and_mechanism": "the group's H leaves with the other site's H", "bonds_to_form": ["H162–H159"], "bonds_to_break": ["Sn160–H162", "Ge15–H159"]}, "outcome": "One saddle was found on the path.", "values": [{"quantity": "barrier", "definition": "The energy of the saddle less that of the surface before the step.", "eV": {"r²SCAN+rVV10": 1.74, "CCSD(T) on a cluster": null, "HSE06-D3(BJ)": 1.78, "rev-vdW-DF2": 1.56, "RPBE": 1.59, "ωB97M-V on a cluster": null}, "agreement": "The slab's 3 methods with dispersion span 0.22 eV, or 13% of r²SCAN+rVV10's value.", "zero_point_term_to_add_eV": {"r²SCAN+rVV10": -0.09}}, {"quantity": "reverse barrier", "definition": "The energy of the saddle less that of the path's end.", "eV": {"r²SCAN+rVV10": 1.32, "CCSD(T) on a cluster": null, "HSE06-D3(BJ)": 1.33, "rev-vdW-DF2": 1.33, "RPBE": 1.29, "ωB97M-V on a cluster": null}, "agreement": "The slab's 3 methods with dispersion span 0.01 eV, or 1% of r²SCAN+rVV10's value.", "zero_point_term_to_add_eV": {"r²SCAN+rVV10": -0.02}}, {"quantity": "reaction energy", "definition": "The energy of the products apart less that of the surface before the step. It's negative where the step releases energy. The surface after was relaxed from this path's end, and may not be in its lowest form.", "eV": {"r²SCAN+rVV10": 0.48, "CCSD(T) on a cluster": 0.54, "HSE06-D3(BJ)": 0.54, "rev-vdW-DF2": 0.28, "RPBE": 0.25, "ωB97M-V on a cluster": 0.65}, "agreement": "The slab's 3 methods with dispersion agree on the sign, and span 0.26 eV, or 54% of r²SCAN+rVV10's value. RPBE, without dispersion, has the same sign as r²SCAN+rVV10.", "zero_point_term_to_add_eV": {"r²SCAN+rVV10": -0.11}}, {"quantity": "reaction energy before anything leaves", "definition": "The energy of the path's end less that of the surface before the step.", "eV": {"r²SCAN+rVV10": 0.43, "CCSD(T) on a cluster": 0.46, "HSE06-D3(BJ)": 0.45, "rev-vdW-DF2": 0.22, "RPBE": 0.3, "ωB97M-V on a cluster": 0.57}, "agreement": "The slab's 3 methods with dispersion agree on the sign, and span 0.23 eV, or 53% of r²SCAN+rVV10's value. RPBE, without dispersion, has the same sign as r²SCAN+rVV10.", "zero_point_term_to_add_eV": {"r²SCAN+rVV10": -0.08}}, {"quantity": "desorption energy of what leaves", "definition": "The energy of the products apart less that of the path's end. It includes the surface's relaxation afterwards, and no barrier to it was searched for.", "eV": {"r²SCAN+rVV10": 0.06, "CCSD(T) on a cluster": 0.08, "HSE06-D3(BJ)": 0.09, "rev-vdW-DF2": 0.06, "RPBE": -0.05, "ωB97M-V on a cluster": 0.08}, "agreement": "The slab's 3 methods with dispersion agree on the sign, and span 0.03 eV. RPBE, without dispersion, has the opposite sign to r²SCAN+rVV10.", "zero_point_term_to_add_eV": {"r²SCAN+rVV10": -0.03}}], "rate_constants": {"about": "log₁₀ of rates in s⁻¹ over one saddle at one site, by harmonic transition-state theory. Each takes its method's energies, and r²SCAN+rVV10's quantum vibrations of the atoms that the zero-point terms cover, with those under 50 cm⁻¹ raised to that. The spread is that of the methods with dispersion. It isn't the whole error, since tunnelling, other paths, anharmonic motion and the other atoms' entropy are left out. None is given where a barrier is too low for the theory, or from a molecule that the method binds by under 3kT. They haven't been checked against measurements, and aren't rates of growth or etching.", "tables": [{"of": "From the surface before the step over the saddle.", "rates": [{"celsius": 300, "log10_per_second": {"r²SCAN+rVV10": -0.6, "HSE06-D3(BJ)": -1.0, "rev-vdW-DF2": 1.0, "RPBE": 0.7}, "spread_in_decades": 2.0}, {"celsius": 400, "log10_per_second": {"r²SCAN+rVV10": 1.6, "HSE06-D3(BJ)": 1.4, "rev-vdW-DF2": 3.0, "RPBE": 2.8}, "spread_in_decades": 1.6}, {"celsius": 500, "log10_per_second": {"r²SCAN+rVV10": 3.3, "HSE06-D3(BJ)": 3.1, "rev-vdW-DF2": 4.6, "RPBE": 4.4}, "spread_in_decades": 1.5}]}]}, "notes": ["CCSD(T) on a cluster gave no energy for the saddle. A closed shell or a doublet on the cluster can't stand for the slab's spin.", "ωB97M-V on a cluster gave no energy for the saddle. A closed shell or a doublet on the cluster can't stand for the slab's spin."], "states": {"about": "All of these are r²SCAN+rVV10's, unless a key names another method. An atom's number is its place in the cell, and a bonded neighbour is any atom within about 1.3 times the sum of the covalent radii, which at a saddle can be a mere contact. Energies count from the surface before the step, with any arriving gas far away. An imaginary wavenumber is from DFT's curvature along a direction that the optimiser's model gave, so its size is a lower limit. Stiff vibrations are the harmonic ones above 1300 cm⁻¹, of the atoms around the reacting bonds alone. Bader's charges are left out where their basins were doubtful, and on a slab with covalent bonds between like atoms, where their signs can mislead. Löwdin's are on another scale, and are too positive by the electrons that their orbitals miss, as their mean shows. Atoms' moments are Hirshfeld's. A slab's gap and edges are those of the whole thin slab at its k-points, surface states and underside included, so they aren't the material's own. Those points omit Γ, so they can overstate even the slab's gap, and serve only to compare states. Where a molecule has no bound empty level, its LUMO is a state of its box. The dipole is the whole cell's, and is positive where its positive end is on top.", "in_order": [{"state": "the surface before the step", "is": "a minimum", "energy_eV": 0.0, "lengths_Å": {"H162–H159": 5.7, "Sn160–H162": 1.71, "Ge15–H159": 1.54}, "stiff_vibrations_per_cm": [1900, 1913, 1913, 2048, 2054], "bonded_neighbours_Å": {"Ge15": "H159 1.54, Ge31 2.45, Ge27 2.45, Ge16 2.50", "H159": "Ge15 1.54", "Sn160": "H162 1.71, H163 1.71, H161 1.71, Ge11 2.60", "H162": "Sn160 1.71"}, "loewdin_charges_e": {"Ge15": 0.09, "H159": -0.02, "Sn160": 0.5, "H162": -0.09, "mean of all atoms": 0.03}, "gap_eV": {"r²SCAN+rVV10": 1.78, "HSE06-D3(BJ)": 2.17}, "band_edges_from_the_vacuum_eV": {"r²SCAN+rVV10": {"highest_filled": -5.13, "lowest_empty": -3.35}, "HSE06-D3(BJ)": {"highest_filled": -5.3, "lowest_empty": -3.14}}, "dipole_e_Å": 0.18}, {"state": "the path's start", "is": "a minimum", "energy_eV": 0.0, "lengths_Å": {"H162–H159": 3.05, "Sn160–H162": 1.71, "Ge15–H159": 1.54}}, {"state": "the saddle", "is": "a saddle", "energy_eV": 1.74, "lengths_Å": {"H162–H159": 0.77, "Sn160–H162": 2.65, "Ge15–H159": 2.48}, "angles_deg": {"Sn160–H162–H159": 141, "Ge15–H159–H162": 146}, "imaginary_wavenumber_per_cm": 190, "stiff_vibrations_per_cm": [1811, 1850, 2049, 3719], "bonded_neighbours_Å": {"Ge15": "Ge31 2.46, Ge27 2.46, Ge16 2.51", "H159": "H162 0.77", "Sn160": "H161 1.72, H163 1.73, Ge11 2.61", "H162": "H159 0.77"}, "loewdin_charges_e": {"Ge15": 0.02, "H159": 0.02, "Sn160": 0.35, "H162": 0.01, "mean of all atoms": 0.03}, "moments_muB": {"cell": 0.0, "Sn160": -0.58, "Ge15": 0.44}, "gap_eV": {"r²SCAN+rVV10": 0.88, "HSE06-D3(BJ)": 1.19}, "dipole_e_Å": 0.16}, {"state": "the path's end", "is": "a minimum", "energy_eV": 0.43, "lengths_Å": {"H162–H159": 0.74, "Sn160–H162": 4.17, "Ge15–H159": 3.85}, "stiff_vibrations_per_cm": [1835, 1862, 2044, 4389], "bonded_neighbours_Å": {"Ge15": "Ge27 2.45, Ge16 2.51, Ge31 2.51, Sn160 2.69", "H159": "H162 0.74", "Sn160": "H163 1.72, H161 1.72, Ge15 2.69, Ge11 2.70", "H162": "H159 0.74"}, "loewdin_charges_e": {"Ge15": -0.07, "H159": 0.03, "Sn160": 0.47, "H162": 0.04, "mean of all atoms": 0.03}, "gap_eV": {"r²SCAN+rVV10": 1.62, "HSE06-D3(BJ)": 2.0}, "dipole_e_Å": 0.22, "other_bonds_since_the_reactants": "Ge15–Sn160 formed"}, {"state": "the surface after the step", "is": "a minimum", "stiff_vibrations_per_cm": [1832, 1858, 2043], "bonded_neighbours_Å": {"Ge15": "Ge27 2.46, Ge16 2.51, Ge31 2.51, Sn160 2.70", "Sn160": "H163 1.72, H161 1.72, Ge15 2.70, Ge11 2.70"}, "loewdin_charges_e": {"Ge15": -0.08, "Sn160": 0.47, "mean of all atoms": 0.03}, "gap_eV": {"r²SCAN+rVV10": 1.61, "HSE06-D3(BJ)": 2.0}, "band_edges_from_the_vacuum_eV": {"r²SCAN+rVV10": {"highest_filled": -5.1, "lowest_empty": -3.48}, "HSE06-D3(BJ)": {"highest_filled": -5.27, "lowest_empty": -3.27}}, "dipole_e_Å": 0.21, "other_bonds_since_the_reactants": "Ge15–Sn160 formed"}, {"state": "the leaving gas", "is": "a molecule of H₂", "lengths_Å": {"H162–H159": 0.74}, "stiff_vibrations_per_cm": [4431], "bonded_neighbours_Å": {"H159": "H162 0.74", "H162": "H159 0.74"}, "loewdin_charges_e": {"H159": 0.04, "H162": 0.04, "mean of all atoms": 0.04}, "homo_lumo_gap_eV": {"r²SCAN+rVV10": 10.91, "HSE06-D3(BJ)": 11.49}}]}, "structures": {"about": "Positions in Å of the reacting groups and the atoms that hold them, with the vacuum along +z. The slab is periodic in its plane, so two bonded atoms may be printed a cell apart. The minima and saddles are r²SCAN+rVV10's.", "the path's start": "Ge11 8.74 8.00 15.35; Ge15 8.75 12.00 15.33; Ge16 11.24 12.00 15.33; Ge27 8.12 9.99 14.07; Ge31 8.12 14.00 14.07; H159 8.21 11.99 16.77; Sn160 7.78 7.92 17.78; H161 8.82 7.01 18.80; H162 7.62 9.50 18.42; H163 6.24 7.18 17.76", "the saddle": "Ge11 8.72 7.99 15.34; Ge15 8.74 12.01 15.36; Ge16 11.25 12.00 15.34; Ge27 8.11 10.01 14.07; Ge31 8.10 14.00 14.07; H159 7.66 11.09 17.39; Sn160 7.51 7.82 17.65; H161 8.57 7.52 18.98; H162 7.36 10.46 17.72; H163 6.36 6.53 17.60", "the path's end": "Ge11 8.73 8.18 15.35; Ge15 8.73 11.82 15.35; Ge16 11.24 11.95 15.32; Ge27 8.19 10.00 13.80; Ge31 8.09 13.94 14.18; H159 6.25 14.18 17.12; Sn160 7.96 10.00 17.18; H161 8.63 10.00 18.77; H162 5.85 13.60 17.36; H163 6.24 10.02 17.32"}, "run_times": ["relaxations with the learned potential PET-MAD and D3(BJ) (163 atoms): 39 s on 8 vCPUs (AMD EPYC).", "search for the step's paths with the learned potential PET-MAD and D3(BJ) (163 atoms): 3,312 s on 16 vCPUs (AMD EPYC).", "r²SCAN+rVV10 relaxation in our DFT code, with the learned potential PET-MAD choosing the steps, 2 runs (161 to 163 atoms): 133 to 187 s each on 16 vCPUs (AMD EPYC).", "r²SCAN+rVV10 single point in our DFT code, with a search for lower electronic states, 6 runs (161 to 163 atoms): 284 to 3,365 s each on 16 vCPUs (AMD EPYC, Intel Xeon).", "r²SCAN+rVV10 search for saddles and their ends in our DFT code, with the learned potential PET-MAD choosing the steps (163 atoms): 14,300 s on 16 vCPUs (Intel Xeon).", "r²SCAN+rVV10 relaxation of a molecule in our DFT code, with the learned potential PET-MAD choosing the steps (2 atoms): 11 s on 8 vCPUs (AMD EPYC).", "r²SCAN+rVV10 single point of a molecule in our DFT code, with a search for lower electronic states (2 atoms): 19 s on 8 vCPUs (AMD EPYC).", "rev-vdW-DF2 single point of a molecule in our DFT code, with a search for lower electronic states (2 atoms): 8 s on 8 vCPUs (AMD EPYC).", "RPBE single point of a molecule in our DFT code, with a search for lower electronic states (2 atoms): 5 s on 8 vCPUs (AMD EPYC).", "HSE06-D3(BJ) single point of a molecule in our DFT code, with a search for lower electronic states (2 atoms): 10 s on 8 vCPUs (AMD EPYC).", "rev-vdW-DF2 single point in our DFT code, with a search for lower electronic states (163 atoms): 527 s on 16 vCPUs (Intel Xeon).", "RPBE single point in our DFT code, with a search for lower electronic states (163 atoms): 157 s on 16 vCPUs (AMD EPYC).", "HSE06-D3(BJ) single point in our DFT code, with a search for lower electronic states (163 atoms): 44 s on one H100.", "rev-vdW-DF2 single points on 3 structures in our DFT code, with a search for lower electronic states (163 atoms): 2,007 s on 16 vCPUs (Intel Xeon).", "RPBE single points on 3 structures in our DFT code, with a search for lower electronic states (163 atoms): 1,474 s on 16 vCPUs (Intel Xeon).", "HSE06-D3(BJ) single points on 3 structures in our DFT code, with a search for lower electronic states (163 atoms): 125 s on one H100.", "r²SCAN+rVV10 force constants by finite differences in our DFT code, 4 runs (161 to 163 atoms): 1,877 to 7,332 s each on 16 vCPUs (AMD EPYC, Intel Xeon).", "r²SCAN+rVV10 force constants by finite differences in our DFT code (2 atoms): 21 s on 8 vCPUs (AMD EPYC).", "single points of a molecule or a capped cluster in HSE06-D3(BJ), ωB97M-V, r²SCAN+rVV10, in a triple-zeta basis, in our DFT code, 4 runs (2 to 20 atoms): 4 to 30 s each on 8 vCPUs (AMD EPYC).", "CCSD(T) of a molecule or a capped cluster in a triple-zeta basis, with MP2 in a quadruple-zeta one, in our DFT code, 3 runs (18 to 20 atoms): 62 to 66 s each on 32 vCPUs (AMD EPYC).", "CCSD(T) of a molecule or a capped cluster in a triple-zeta basis, with MP2 in a quadruple-zeta one, in our DFT code (2 atoms): 13 s on 8 vCPUs (Intel Xeon)."]}